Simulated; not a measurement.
{"formula": "Rb2LiNpCl6", "space_group": "C2/m", "property": "relaxed structure and formation energy", "method": {"name": "r²SCAN+rVV10", "program": "dft", "known_error": "On compounds of Pa to Cm in our tests, with or without rVV10, it missed over 50 measured formation enthalpies by 0.07 to 0.08 eV per atom and 147 volumes by 2.2% on average."}, "notes": ["A learned potential took the relaxation's first steps, and DFT finished it. No distortion of lower symmetry was looked for, except any that an order of spins or orbitals brings, so the crystal may be unstable against one.", "In our tests the cohesive energies of Th to Cm missed by up to 1 eV per atom.", "A label such as Cl1 counts that element's sites, in the structure's order.", "The formation energy is relative to bcc Rb, bcc Li, α-Np and Cl₂ molecules.", "A partly filled 5f shell has several states in r²SCAN, and a calculation can end in one that is up to 0.1 eV per atom above the lowest, with another gap and another ranking of the magnetic orders. An order of the 5f electrons can distort a crystal far more here than it really does: in our tests it strained a cubic one by 3.5%.", "The moments on neptunium are the spins alone, without the orbital moment, which opposes the spin and is usually as large or larger. The real moments on neptunium, and their order, may be quite different, or they may vanish.", "Neptunium has no stable isotope, so this crystal is radioactive.", "r²SCAN+rVV10 can choose the wrong magnetic order, or give one to a crystal that really has none."], "caution": "Some of these results are doubtful; see the notes after them.", "values": {"formation_energy_eV_per_atom": -2.352, "cohesive_energy_eV_per_atom": 3.96, "band_gap_eV": 1.84, "gap_is_direct": false, "least_direct_gap_eV": 1.85, "density_g_per_cm3": 3.7, "volume_Å3_per_atom": 28.17, "magnetic_order": "ferromagnetic", "kind_of_order_is_decided_in_this_method": false, "net_moment_μB_per_formula_unit": 4.0, "dimensions_of_bonding": 3, "is_polar": false, "nearest_neighbours_Å": {"Li–Cl": 2.55, "Np–Cl": 2.72, "Rb–Cl": 3.3}, "neighbours": {"Rb": "12 Cl at 3.30 to 4.17 Å [distorted RbCl₁₂ cuboctahedron]", "Li": "6 Cl at 2.55 Å [LiCl₆ octahedron]", "Np": "6 Cl at 2.72 Å [NpCl₆ octahedron]", "Cl1": "1 Li at 2.55 Å, 1 Np at 2.72 Å and 3 Rb (1 at 3.30 and 2 at 3.69 Å)", "Cl2": "1 Li at 2.55 Å, 1 Np at 2.72 Å and 4 Rb (2 at 3.37 to 3.42 and 2 at 3.89 to 4.05 Å)"}}, "structure": {"cell": {"a": 12.632, "b": 7.294, "c": 7.469, "beta": 125.04}, "sites": [["Rb", "4i", 0.256, 0, 0.7627], ["Li", "2a", 0, 0, 0], ["Np", "2d", 0, 0.5, 0.5], ["Cl", "4i", 0.2405, 0, 0.306], ["Cl", "8j", 0.0362, 0.243, 0.7944]], "relaxed_in": "r²SCAN+rVV10", "before_relaxation": {"source": "a calculated one from the Alexandria database", "space_group": "Fm-3m", "cell": {"a": 10.617}, "sites": [["Rb", "8c", 0.25, 0.25, 0.25], ["Li", "4a", 0, 0, 0], ["Np", "4b", 0.5, 0.5, 0.5], ["Cl", "24e", 0.2443, 0, 0]]}}, "notes_on_the_results": {"notes": ["The crystal's relaxation began in space group Fm-3m with 10 atoms in the primitive cell, and didn't keep that symmetry.", "Through its 6 Cl, Li shares corners with 6 Np. Through its 6 Cl, Np shares corners with 6 Li. That count leaves out Rb.", "No energy above the hull was calculated in this method.", "The magnetic order is undecided, since the lowest states are too close to rank with confidence. The spins lie 7.3 Å or more apart and hardly couple, so they would be paramagnetic at all but the lowest temperatures.", "The band gap is indirect, from Γ to the zone-boundary point k = (0, 0, 0.5). Both edges of the gap belong to the majority spin. The least direct gap within one spin lies at Γ. r²SCAN puts the filled 5f levels of neptunium too high and the empty ones too low, so the real gap may be much wider than r²SCAN's, as it was by 1.5 to 2 eV in our tests of three dioxides. Here k is in the reciprocal axes of the conventional cell.", "The crystal's relaxation moved far from the starting structure.", "The gap can differ in other magnetic orders that lie close in energy.", "The lower symmetry comes mainly from a tilt of the octahedra, and no other tilt was tried.", "The f electrons can settle in several states here, and a plain start needn't reach the lowest. So after a first relaxation and search of the magnetic orders, the DFT code searched for it, on coarse settings and with no symmetry imposed. The r²SCAN+rVV10 structure and order were then found again, starting from that search's orbitals. A lower state may still exist, as in a larger cell. Each search of the orbitals was also tried with a negligible U, of 10⁻⁶ eV, which can change where it ends. The crystal isn't compared with competing phases, since their orbitals weren't searched in that way. The ground state wasn't run with spin–orbit coupling."]}, "run_times": {"relaxation_and_ground_state": ["The learned potential PET-OMat, first guess at the structure, which DFT may not use (10 atoms): 8 s on 4 vCPUs (AMD EPYC).", "r²SCAN+rVV10 single point, 21 runs (spin-polarised): from 22 s (10 atoms, 30 k-points, light settings) to 6.8 min (10 atoms, 144 k-points) on 4 vCPUs (Intel Xeon), summing to 33 min.", "r²SCAN+rVV10 single point, 5 runs (20 atoms, spin-polarised): from 31 s (108 k-points) to 6.0 min (72 k-points) on 16 vCPUs, summing to 11 min.", "r²SCAN+rVV10 relaxation, 2 runs (spin-polarised): 87 s (10 atoms, 4×4×4 k-mesh, 5 steps) and 90 s (20 atoms, 25 k-points, 7 steps) on 16 vCPUs.", "r²SCAN+rVV10 relaxation (10 atoms, 36 k-points, spin-polarised, 23 steps): 17 min on 4 vCPUs (Intel Xeon).", "r²SCAN+rVV10 search for the lowest filling of the orbitals, 6 runs (spin-polarised, light settings): from 17 s (10 atoms, 2×2×2 k-mesh) to 4.3 min (20 atoms, 4 k-points) on 4 vCPUs (Intel Xeon), summing to 12 min.", "r²SCAN+rVV10 single point with band energies, 2 runs (10 atoms, 144 k-points, spin-polarised): 7.9 min (bands at 32 k-points) and 8.5 min (bands at 78 k-points) on 4 vCPUs (Intel Xeon).", "Together these used 9.0 vCPU-hours."]}}